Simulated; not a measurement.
{"formula": "HgCd2Se3", "space_group": "Cc", "property": "point defect", "of": {"defect": "Li on Cd's site", "site": ["Cd", "4a", 0.0005, 0.25, 0.5007]}, "method": {"name": "HSE06 supercell at one k-point, with the atoms held where r²SCAN+rVV10 left them after a search in PBEsol, and corrected for its size", "program": "VASP 6.6.1, with our DFT code for the band gap and the permittivities, and pydefect 0.10.1 for the correction", "known_error": "Only two deep acceptors' levels were checked, which were 0.06 and 0.13 eV deeper than measured."}, "notes": ["This Li has no valence electron left to give once the defect's charge is −1, so at +1 the further holes are on the host's atoms, some of which may have formed a new bond. Only the nearest neighbours are listed, so longer bonds may be left out.", "The remaining notes are on the crystal's structure and ground state.", "With spin–orbit coupling a gap in r²SCAN+rVV10 is usually too narrow, so it needn't be nearer the real one than the gap without."], "caution": "Some of these results are doubtful; see the notes after them.", "structure": {"cell": {"a": 7.488, "b": 12.97, "c": 7.495, "beta": 109.52}, "sites": [["Hg", "4a", 0, 0.0839, 0], ["Cd", "4a", 0.0005, 0.25, 0.5007], ["Cd", "4a", 0.4986, 0.083, 0.5007], ["Se", "4a", 0.3732, 0.4159, 0.1234], ["Se", "4a", 0.3744, 0.2486, 0.627], ["Se", "4a", 0.3773, 0.0836, 0.127]], "relaxed_in": "r²SCAN+rVV10", "starting_structure": "a calculated one from the Alexandria database"}, "values": {"host_band_gap_eV": 0.94, "stable_charges": [1, -1], "further_charges_may_be_stable": true, "transition_levels": [{"charges": "+1/-1", "above_valence_band_eV": 0.1, "below_conduction_band_eV": 0.84}]}, "ground_state": {"method": "r²SCAN+rVV10", "program": "our DFT code", "energy_above_hull_meV_per_atom": 12, "magnetic_order": "none"}, "notes_on_the_results": {"notes": ["Charges from +1 to −1 were calculated, in a supercell of 48 atoms whose images lie 11.4 Å apart. There, at one mean-value k-point, away from Γ, VASP relaxed nine defect structures with PBEsol, and then, with r²SCAN+rVV10, the best at each charge that the defect held. A relaxation stops, often at its first step in the second functional, once it is predicted to gain under 4 meV more in the first or 8 meV in the second, and that gain is counted. One that runs out of steps may have up to 50 meV left. The size correction (after Kumagai and Oba) uses a static permittivity of 12.6 to 13.7 by axis, from our DFT code's perturbation theory with r²SCAN. That functional gives this crystal a direct gap of only 0.48 eV, so the permittivity is a rough one, from a coarse k-mesh that avoids the points of high symmetry. Of two sites it is on the one that is lowest at a charge of −1, by 0.00 eV in PBEsol. Its other charges were started only there, and on another site its levels may differ.", "VASP then ran HSE06 on three of the defect's structures and on the perfect cell, with the atoms held. Those are the states that were stable in r²SCAN or might become so, and the hybrid hasn't tested any other charge. The valence-band top is the perfect cell's highest level, moved by r²SCAN's step from its k-point to the true top, and the gap of 0.9 eV is HSE06's by our DFT code. These values leave out spin–orbit coupling, which narrows the ground state's gap by 0.10 eV.", "As the Fermi level rises through the gap, the defect's charge goes from +1 to −1. (+1/−1) lies 0.10 eV above the valence-band top and 0.84 eV below the conduction-band bottom. It takes more than one electron at once, but there the charge 0 lies 0.06 eV higher by a hydrogen-like estimate, so near that a negative U isn't shown.", "Counting from the valence-band top, the study from r²SCAN+rVV10's energies, in the same gap, has (0/−1) shallow, about 0.037 eV from the valence-band top by a hydrogen-like model.", "At a charge of −1, it has 4 Se at 2.53 Å, where Cd had 4 Se at 2.64 Å. At a charge of +1, it has 4 Se at 2.41 to 2.55 Å, where Cd had 4 Se at 2.64 Å, and lies 0.5 Å off the site, and 2 Se atoms have moved 0.9 to 1.0 Å off their sites.", "In HSE06 some of the charge is in a band at a charge of 0, so that state is left out.", "These further numbers aren't settled. A state at a charge of 0 isn't counted, since some of the charge is in a band. If it is counted, then by HSE06's own states, at +1, 0 and −1, (+1/0) lies 0.03 eV above the valence-band top, and (0/−1) lies 0.16 eV above the valence-band top. The energy of so spread a hole depends on the cell. At its one k-point, the perfect crystal's highest filled level lies 0.08 eV below the valence-band top, and the hole gains up to 0.10 eV by exchange with itself.", "A charge of 0 came out stable in r²SCAN, and here its energy is only an estimate, so the level that skips it may be false.", "The level (+1/−1) lies so near the valence-band top that the charge +1 may not be stable.", "The remaining notes are on the crystal's structure and ground state.", "In r²SCAN+rVV10, a gap as narrow as this crystal's is often half the real one, or less."]}, "run_times": {"this_property": ["Our DFT code, r²SCAN single point, 2 runs (12 atoms): 16 s (3×3×3 k-mesh) and 46 s (5×5×5 k-mesh) on 4 vCPUs (AMD EPYC).", "Our DFT code, r²SCAN single point with band energies (12 atoms, 84 k-points, bands at 136 k-points): 34 s on 16 vCPUs (AMD EPYC).", "Our DFT code, r²SCAN single point with band energies, 2 runs (12 atoms): 28 s (63 k-points, bands at 4 k-points) and 34 s (84 k-points, bands at 5 k-points) on 4 vCPUs (AMD EPYC).", "Our DFT code, HSE06 single point (12 atoms, 60 k-points): 2.1 min on 32 vCPUs (AMD EPYC).", "Our DFT code, r²SCAN DFPT permittivity and Born charges with their ground state (12 atoms, 3×3×3 k-mesh): 4.6 min on 16 vCPUs (AMD EPYC).", "Our DFT code, r²SCAN DFPT Γ-point phonons with their ground state (12 atoms, 3×3×3 k-mesh): 34 min on 16 vCPUs (AMD EPYC).", "pydefect, finite-size charge corrections, 10 runs: 2 s each on 4 vCPUs, summing to 20 s.", "Its runs, timed or not, include those on the perfect crystal, and the semilocal search for the defect's structures."]}}